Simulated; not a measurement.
{"step": "Si2H6* → SiH3SiH2* + H*", "covered_by": "Br*, 7 in the cell, or 6.3 a nm²", "face": "Mo(321)", "about": "Part of a network of reactions for the thermal atomic layer deposition of Mo on itself. The slab was cut from the crystal at rev-vdW-DF2's lattice (a = 3.149 Å), and is 8.2 Å thick, with its lowest 45% of atoms held. It has narrow (110) terraces, between close-packed steps. In rev-vdW-DF2's tests of this slab with Cl, CO and an adatom, a finer k-mesh than the energies' moved an energy of adsorption by up to 0.02 eV (0.9%), a wider cell (where the site was the same) by 0.010 eV (0.5%), and more held layers by 0.007 eV (0.4%), where the percentages are of those energies' mean size.", "method": "Plane-wave PAW DFT in our DFT code. rev-vdW-DF2 made the structures and vibrations, from starts that learned potentials proposed, and r²SCAN+rVV10, optB88-vdW and RPBE are single points on those structures. optB88-vdW is close kin to rev-vdW-DF2, so their agreement shows little. RPBE has no dispersion, so it binds large fragments too weakly, to the slab and to each other. A star marks what is adsorbed. Energies are electronic, with no zero-point energy unless they say so. PET-MAD ran with D3 dispersion. The slab is Mo66, with its lowest 30 atoms held, in a cell of 1.11 nm² by 25 Å, with a dipole correction. Its k-mesh is 2×2 shifted for structures and 3×3 for energies, which are extrapolated from a Gaussian smearing of 0.2 eV. Each energy had a search for lower electronic states. rev-vdW-DF2's also tested for a magnet, and the other methods have spin only where it found one. In a bond or a structure the slab's atoms are marked (s) and the layer's (l), and z is from the slab's highest atom under the layer alone. Atoms count as bonded within 1.22 times the sum of their covalent radii plus 0.1 Å, and hollows of different stacking aren't told apart. Wavenumbers are with the slab held still, so by the reduced mass the stretch of a bond to one of its atoms is too low, by up to about half where that atom is much the lighter. The layer is held still too, so the stretch of a heavy atom's bond to one of its light atoms can be several times too low. The layer's copies are spectators, and whatever the equation names is added to them. Every structure has that same count, which stay whole on the slab but are arranged anew, and its energy is taken against the layer alone, as its own search arranged it, which needn't be the lowest way. What is added can squeeze the spectators into the rest of a small cell, which can cost more than on a wide face at this coverage. Only a metal atom that is added, bare or in a complex, may bond to spectators, and not if one of its ligands is their like. Any other bond to one counts as another species, and so as another step. Whether such a layer would form, or last at a process's temperature, isn't tested here. Each reactant and product is at its lowest found, in a cell of its own with the whole layer. But Si2H6* was sought by landing the free molecule, so a lower form may lie behind a barrier. A path may pass through such a form, and the values still count from the given one.", "the_layer_alone_in_rev-vdW-DF2": {"copies_by_their_bonds": {"Br to 3 Mo": 4, "Br to 2 Mo": 3}}, "search": "The learned potential PET-MAD began 18 scans and 40 guesses with the bonds half made, tried tops in 80 further arrangements of the spectators, and refined the lowest. DFT tried 1 of its lowest paths, and a lower one may exist. Moves between sites, of the spectators too, are taken to be faster than the step.", "known_errors": ["Against 15 barriers of small molecules on Ru, Rh, Ir and NiAl, derived from measurements (three are those of functionals that match molecular beams, one of them RPBE), the mean absolute error was 0.41 eV (46% of the mean size) in rev-vdW-DF2, 0.50 (55%) in r²SCAN+rVV10, 0.35 (39%) in optB88-vdW and 0.16 (18%) in RPBE. On average rev-vdW-DF2 put the 7 from the gas 0.56 eV (77%) too low, the 5 splittings on the surface 0.29 eV (31%) too low and the 3 recombinations 0.28 eV (22%) too high. In rev-vdW-DF2, 29 differences between them of over 0.2 eV (0.87 on average) were 58% off, and 86% had the right sign. So rev-vdW-DF2 missed our pass mark (0.2 eV and 25%, with differences under 50% off and 85% right in sign). RPBE met it. Trends between faces are barely tested. No measured case had a halogen, a precursor or a large ligand, or was on Mo or a silicide.", "That check is of clean faces. Among spectators only two values were checked, water's binding among O on Ru and CO's barrier to burning among O on Rh (with 0.44 of a layer, against the measured 0.5), and the mean absolute error was 0.18 eV (20% of the mean size) in rev-vdW-DF2, 0.33 (37%) in r²SCAN+rVV10, 0.18 (21%) in optB88-vdW and 0.27 (30%) in RPBE. These are too few for a pass.", "A lower arrangement may exist. A fragment that is no step's reactant has seldom had such a start.", "Of 161 random states and tops on covered faces, a search twice as long from another seed found one lower by over 0.1 eV for 29 (18%), by 1.12 eV at most, and only a higher one for 25. It found one for 1 of the 2 that had none.", "In 14 random cases with no spin in the narrower cells, VASP's r²SCAN+rVV10 gave the saddles' heights over their two ends within 0.008 eV of this program's on average (1.0% of their mean size), and 0.04 eV at worst."], "outcome": "The top is a saddle that was converged on DFT's forces, with a negative curvature along its mode. DFT relaxations from its two sides gave the structures before and after it. Those could stop at 0.05 eV/Å, so either may be a shelf and no true minimum. The Si–H distance is already 1.98 Å in the minimum before this saddle, which is past what counts as a bond. ", "reaction_energy_eV": {"covered": {"rev-vdW-DF2": -1.23, "r²SCAN+rVV10": -1.4, "optB88-vdW": -1.02, "RPBE": -1.01, "range": "0.39 eV, 33% of their mean size (0.38 eV without RPBE)", "signs": "agree"}, "clean": {"rev-vdW-DF2": -1.48, "r²SCAN+rVV10": -1.68, "optB88-vdW": -1.39, "RPBE": -1.42}}, "entrance": "PET-MAD pressed the molecule through the layer onto the slab and lifted it off in several ways, and DFT relaxed only the highest point of the lowest one or two, with the height of its centre held and springs that keep its bonds from stretching far, which can raise it. A point whose layer then moved by over 0.8 Å is passed over, so the easiest way in may be lower. It lay 4.7 Å from the slab, and at -0.18 eV against the free molecule in rev-vdW-DF2. So no clear barrier over the gas was seen, but the potential may hide one further in.", "in_rev-vdW-DF2": {"apart": {"Si2H6*": "Si to 4 Mo; H to 1 Mo (×2); Si to 1 Mo; H to 2 Mo", "H*": "H to 3 Mo", "SiH3SiH2*": "Si to 4 Mo; H to 1 Mo (×3); Si to 3 Mo"}, "along_the_path": {"before": {"eV_against_the_top_on_the_structures_mesh": -0.12, "parting_Si5–H6_Å": 1.98, "bonded": "Si to 3 Mo; H to 3 Mo (×2); H to 1 Mo; Si to 2 Mo"}, "top": {"eV_against_the_top_on_the_structures_mesh": 0.0, "parting_Si5–H6_Å": 1.97, "bonded": "Si to 3 Mo; H to 3 Mo (×2); H to 1 Mo; Si to 2 Mo"}, "after": {"eV_against_the_top_on_the_structures_mesh": -0.12, "parting_Si5–H6_Å": 1.97, "bonded": "Si to 3 Mo; H to 3 Mo (×3); Si to 2 Mo"}}, "at_the_top": {"bonds_to_the_slab_Å": {"Si1–Mo(s)": [2.49, 2.49, 2.75], "H3–Mo(s)": [1.94, 1.95, 2.02], "H4–Mo(s)": [1.82], "Si5–Mo(s)": [2.59, 2.71], "H6–Mo(s)": [1.84, 1.93, 1.93]}, "own_bonds_Å": {"Si1–H2": 1.5, "Si1–Si5": 2.68, "Si5–H7": 1.5, "Si5–H8": 1.5}, "bader_charge_e": -1.09, "bader_charges_e": {"Si1": 0.76, "H2": -0.6, "H3": -0.45, "H4": -0.37, "Si5": 1.23, "H6": -0.39, "H7": -0.64, "H8": -0.62}, "work_function_eV": {"the_layer_alone": 4.72, "with_it": 4.81}, "wavenumbers_cm-1": "428i 130 162 179 215 274 335 410 446 494 510 532 583 607 809 923 931 1090 1119 1413 1574 2102 2115 2123", "to_the_nearest_spectators_Å": ["H4–Br(l) 2.81", "H6–Br(l) 3.10", "H3–Br(l) 3.28"], "structure_Å": "Si1 0.00 0.00 0.85; H2 -0.19 -0.73 2.14; H3 -1.35 -1.29 0.25; H4 1.38 -1.27 0.32; Si5 -0.10 2.47 1.88; H6 -1.10 3.20 0.34; H7 -1.42 2.60 2.57; H8 0.85 1.94 2.91; Mo(s) -1.24 -0.55 -1.55; Mo(s) -0.23 1.88 -0.77; Mo(s) 1.78 0.02 -0.89; Mo(s) -1.26 -3.29 0.03; Mo(s) -3.28 -1.32 -0.04; Mo(s) 0.52 4.21 0.06; Mo(s) -2.30 3.78 -0.93; Br(l) 3.00 -3.45 1.04; Br(l) -4.06 3.85 1.01; Br(l) -3.46 -3.32 1.70"}}, "notes": ["Where a top lies below the reactants or the products, the barrier is only the rise to the higher of those.", "In RPBE the reactant lies above the free molecule at this structure, so barriers and rates from that state mean little there."], "doubts": ["Some of these results are doubtful; see the notes after them."], "notes_on_the_results": {"doubts": ["In rev-vdW-DF2 3 of 7 starts of Si2H6* didn't stay as they were. The lowest of those became SiH3SiH2* + H*, 0.01 eV above the given state, which may be short-lived.", "On PET-MAD 30 of 56 starts of Si2H6* broke up, so it may split where it reaches the slab, as most of those starts put it in a ready hole in the layer. Its state is only the lowest that stayed whole.", "In rev-vdW-DF2 2 of 3 starts of Si2H6* on the clean face didn't stay as they were. The lowest of those became 2 SiH* + 4 H*, 3.87 eV below the given state, which may be short-lived.", "On PET-MAD 40 of 40 starts of Si2H6* on the clean face broke up, so it may split as it lands. Its state is only the lowest that stayed whole.", "In rev-vdW-DF2 4 of 6 starts of SiH3SiH2* on the clean face didn't stay as they were. The lowest of those became 2 SiH2* + H*, 0.03 eV below the given state, which may be short-lived."]}, "run_times": ["a search for a fragment's layers with the learned potential PET-MAD (80 atoms): 1,200 s on 16 vCPUs (AMD EPYC).", "anneals by molecular dynamics, and relaxations with a learned potential, and not DFT (73 atoms): 96 s on one shared H100.", "relaxations with a learned potential, and not DFT (73 atoms): 1 s on one shared H100.", "rev-vdW-DF2 relaxation of a slab in our DFT code, 5 runs (73 atoms): 66 to 549 s each on 16 vCPUs (AMD EPYC, Intel Xeon).", "rev-vdW-DF2 single point on a slab in our DFT code, with a search for lower electronic states, 3 runs (73 to 81 atoms): 28 to 515 s each on 16 vCPUs (AMD EPYC, Intel Xeon).", "a search for a fragment's poses with the learned potential PET-MAD (74 atoms): 221 s on 16 vCPUs (AMD EPYC).", "a search for a fragment's poses among spectators with the learned potential PET-MAD (81 atoms): 518 s on 16 vCPUs (AMD EPYC).", "a search for a step's saddles with the learned potential PET-MAD (81 atoms): 1,361 s on 16 vCPUs (AMD EPYC).", "rev-vdW-DF2 search for a saddle and its ends in our DFT code, with the learned potential PET-MAD choosing the steps, 2 runs (81 atoms): 257 to 318 s each on 16 vCPUs (AMD EPYC, Intel Xeon).", "r²SCAN+rVV10 single point on a slab in our DFT code, with a search for lower electronic states, 2 runs (73 to 81 atoms): 178 to 501 s each on 16 vCPUs (AMD EPYC, Intel Xeon).", "optB88-vdW single point on a slab in our DFT code, with a search for lower electronic states, 2 runs (73 to 81 atoms): 58 to 127 s each on 16 vCPUs (AMD EPYC, Intel Xeon).", "RPBE single point on a slab in our DFT code, with a search for lower electronic states, 2 runs (73 to 81 atoms): 48 to 66 s each on 16 vCPUs (AMD EPYC, Intel Xeon).", "rev-vdW-DF2 force constants of an adsorbate by finite differences in our DFT code, 2 runs (81 atoms): 349 to 484 s each on 16 vCPUs (AMD EPYC, Intel Xeon)."]}